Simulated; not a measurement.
{"formula": "Cs2Mg(SeO4)2·6H2O", "space_group": "P2_1/c", "property": "relaxed structure and formation energy", "method": {"name": "r²SCAN", "program": "dft", "known_error": "On oxides and halides in our tests, it missed measured formation enthalpies by 0.07 eV per atom and volumes by 1% on average. Its competing phases and elements may have used any of our builds. Put on one zero, their energies agreed within 0.13 meV per atom in nine of ten, but about one magnetic run in fifty ended in another state."}, "notes": ["The hull is built from a list of measured and predicted phases of these elements, in the same method. Most of those were relaxed by a learned potential and then loosely by DFT, which in a few left the potential's cell as it was.", "The formation energy leaves out zero-point energy, which matters with so much hydrogen.", "A label such as H1 counts that element's sites, in the structure's order.", "Our list of phases has no other structure of this formula, so none was compared.", "The gap in r²SCAN is typically 20 to 30% too narrow, by our tests."], "structure": {"cell": {"a": 6.473, "b": 12.997, "c": 9.483, "beta": 106.05}, "sites": [["Cs", "4e", 0.3477, 0.1487, 0.6332], ["Mg", "2a", 0, 0, 0], ["H", "4e", 0.0108, 0.6799, 0.6488], ["H", "4e", 0.0742, 0.5939, 0.7678], ["H", "4e", 0.0908, 0.1276, 0.2326], ["H", "4e", 0.3134, 0.0942, 0.2055], ["H", "4e", 0.3333, 0.5582, 0.4017], ["H", "4e", 0.3142, 0.6351, 0.5221], ["Se", "4e", 0.2597, 0.6447, 0.1013], ["O", "4e", 0.0068, 0.1062, 0.8347], ["O", "4e", 0.0404, 0.6859, 0.1413], ["O", "4e", 0.16, 0.1061, 0.1578], ["O", "4e", 0.1974, 0.5728, 0.9531], ["O", "4e", 0.2853, 0.5632, 0.4908], ["O", "4e", 0.4068, 0.5749, 0.2384], ["O", "4e", 0.4051, 0.7439, 0.0784]], "relaxed_in": "r²SCAN", "before_relaxation": {"source": "a measured one from the Crystallography Open Database", "space_group": "P2_1/c", "cell": {"a": 6.473, "b": 13.037, "c": 9.513, "beta": 106.24}, "sites": [["Cs", "4e", 0.3507, 0.148, 0.6318], ["Mg", "2a", 0, 0, 0], ["H", "4e", 0.014, 0.664, 0.653], ["H", "4e", 0.044, 0.597, 0.741], ["H", "4e", 0.109, 0.125, 0.212], ["H", "4e", 0.265, 0.092, 0.194], ["H", "4e", 0.31, 0.556, 0.424], ["H", "4e", 0.32, 0.621, 0.52], ["Se", "4e", 0.2581, 0.6456, 0.1007], ["O", "4e", 0.0101, 0.1053, 0.8366], ["O", "4e", 0.04, 0.6865, 0.1393], ["O", "4e", 0.1606, 0.1049, 0.158], ["O", "4e", 0.1962, 0.5761, 0.9523], ["O", "4e", 0.2849, 0.5629, 0.4925], ["O", "4e", 0.4019, 0.5753, 0.2361], ["O", "4e", 0.4047, 0.7438, 0.0805]]}}, "values": {"formation_energy_eV_per_atom": -1.285, "energy_above_hull_meV_per_atom": 0, "cohesive_energy_eV_per_atom": 3.73, "band_gap_eV": 4.91, "gap_is_direct": true, "least_direct_gap_eV": 4.91, "density_g_per_cm3": 2.96, "volume_Å3_per_atom": 12.37, "magnetic_order": "none", "dimensions_of_bonding": 3, "is_polar": false, "nearest_neighbours_Å": {"H–O": 0.98, "Se–O": 1.64, "Mg–O": 2.05, "Cs–O": 3.06}, "neighbours": {"Cs": "9 O at 3.06 to 3.54 Å [1 more O at 3.86 Å]", "Mg": "6 O (2 at 2.05, 2 at 2.09 and 2 at 2.10 Å) [MgO₆ octahedron]", "H1, H3, H4 and H5": "1 O at 0.98 Å, facing 1 O at 1.75 to 1.81 Å (O–H···O 169 to 173°)", "H2 and H6": "1 O at 0.98 Å, facing 1 O at 1.71 to 1.74 Å (O–H···O 171 to 175°)", "Se": "4 O (1 at 1.64, 2 at 1.65 and 1 at 1.66 Å) [SeO₄ tetrahedron]", "O1 and O3": "2 H at 0.98 Å (105 to 109° apart), 1 Mg at 2.09 to 2.10 Å and 1 Cs at 3.34 to 3.44 Å", "O2 and O6": "1 Se at 1.65 to 1.66 Å and 1 Cs at 3.06 to 3.12 Å", "O4": "1 Se at 1.64 Å and 3 Cs (1 at 3.35, 1 at 3.41 and 1 at 3.54 Å)", "O5": "2 H at 0.98 Å (104° apart) and 1 Mg at 2.05 Å", "O7": "1 Se at 1.65 Å and 2 Cs at 3.09 and 3.15 Å"}, "shortest_distances_of_other_pairs_Å": {"Cs–Se": 3.81}, "lowest_mixture_of_other_formulas": [{"formula": "MgSeO4·5H2O", "space_group": "P-1", "share_of_atoms": 0.677, "formation_energy_eV_per_atom": -1.21, "structure_is_by_analogy": true}, {"formula": "Cs2SeO4", "space_group": "Pnma", "share_of_atoms": 0.226, "formation_energy_eV_per_atom": -1.561, "structure_is_from": "the Materials Project"}, {"formula": "H2O", "space_group": "Cmc2_1", "share_of_atoms": 0.097, "formation_energy_eV_per_atom": -1.045, "structure_is_from": "the Materials Project"}], "energy_above_that_mixture_meV_per_atom": -12}, "measured": ["Measured at an unlisted temperature: a = 6.473 Å, b = 13.037 Å, c = 9.513 Å and β = 106.24° (Euler et al., Zeitschrift für Kristallographie - New Crystal Structures 218, 405, 2003; COD 8100515). The relaxed volume is 0.5% smaller. In the measured cell, the relaxed fractional coordinates put every atom but H within 0.05 Å of its measured place, and every H within 0.31 Å. A measured place of H is often rough, above all where it was found with X-rays, which hardly see H and put it too near the atom that it is bonded to."], "notes_on_the_results": {"notes": ["DFT reaches this structure both by itself and after a learned potential has taken the relaxation's first steps. No distortion of lower symmetry was looked for, except any that an order of spins or orbitals brings, so the crystal may be unstable against one.", "The formation energy is relative to bcc Cs, hcp Mg, H₂ molecules, trigonal Se and O₂ molecules.", "The relaxed crystal is itself among the listed phases, one from the Materials Project, and the Materials Project or the COD lists a sample in its space group.", "No moments survive from a start with parallel spins.", "The band gap is direct, at Γ. The valence bands are as high at a point near k = (0.32, 0.06, −0.4), to within 0.01 eV. Here k is in the reciprocal axes of the conventional cell."]}, "run_times": {"relaxation_and_ground_state": ["The learned potential PET-MAD, first guess at the structure, which DFT may not use (62 atoms): 19 s on 4 vCPUs (AMD EPYC).", "r²SCAN single point, 3 runs (62 atoms): from 17 s (12 k-points, spin-polarised) to 22 s (48 k-points) on 16 vCPUs (AMD EPYC), summing to 57 s.", "r²SCAN relaxation, 2 runs (62 atoms, 12 k-points): 24 s (7 steps) and 29 s (5 steps) on 16 vCPUs (AMD EPYC).", "r²SCAN single point with band energies, 2 runs (62 atoms, 12 k-points): 15 s (bands at 15 k-points) and 45 s (bands at 69 k-points) on 16 vCPUs (AMD EPYC).", "Together these used 47 vCPU-minutes."]}}